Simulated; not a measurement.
{"formula": "BaLa4Ag5", "space_group": "P4/mmm", "property": "orbital make-up of the electronic states", "method": {"name": "r²SCAN, with Löwdin's projections of the states", "program": "our DFT code", "known_error": "In our tests on 61 crystals, our DFT code and VASP agreed within 0.05 eV on a centre and 1 point on a share nine times in ten, but another choice of orbitals often changes a share by 10 to 60% of itself, and typically moves a centre by 0.1 eV, or by 0.3 for an early metal's d and 0.7 for a metal's p."}, "notes": ["Our DFT code projects the states on free atoms' orbitals, made orthogonal by Löwdin's method, and our own script averages over energy, so counts and shares are approximate.", "A shell's centre is the mean energy of the middle 80% of its filled states, over all its element's atoms, and its marks are the means around their 10% and 90% points. Its count includes its share of the bonds, so a formally empty shell has one too.", "Energies are from the Fermi level, and states are counted down to −12 eV, or −17 for Ba 5p and La 5d. A shell may have gaps between its marks, so its centre is a mean and needn't be a level. Weight in a distant band can pull a mark far out, and the centre too.", "Densities of states are of both spins, and are converged to about 5%, except beside narrow peaks and in dips. Those at the Fermi level are averaged over about 0.1 eV, so beside a steep edge they take in its tail.", "The rest of the states lies in shells that aren't named, such as most elements' outer s, or in no orbital, as between the atoms. Most metals' empty p shells aren't projected on, so their neighbours' counts and shares take in part of that weight.", "The empty d shell of Ba is projected on for the shares, and not for the counts.", "The d shells of Ba and La are wide enough to take in part of the neighbours' states, so their weight in the filled states and at the Fermi level can be too high.", "The f shell of La is empty in the free atom, so its count is mixed in from other states, and its weight in the filled states and at the Fermi level depends much on the projection.", "These states are calculated without spin–orbit coupling, which would split Ba 5p."], "structure": {"cell": {"a": 3.868, "c": 19.297}, "sites": [["Ba", "1a", 0, 0, 0], ["La", "2g", 0, 0, 0.2082], ["La", "2g", 0, 0, 0.4033], ["Ag", "1d", 0.5, 0.5, 0.5], ["Ag", "2h", 0.5, 0.5, 0.12], ["Ag", "2h", 0.5, 0.5, 0.304]], "relaxed_in": "r²SCAN", "starting_structure": "a calculated one from the Alexandria database"}, "values": {"filled_shells": {"Ba 5p": {"electrons_per_atom": 6.0, "centre_eV": -14.3, "lower_mark_eV": -14.7, "upper_mark_eV": -14.0}, "La 5d": {"electrons_per_atom": 2.3, "centre_eV": -1.72, "lower_mark_eV": -4.9, "upper_mark_eV": -0.2}, "La 4f": {"electrons_per_atom": 0.1, "centre_eV": -1.53, "lower_mark_eV": -5.1, "upper_mark_eV": -0.1}, "Ag 4d": {"electrons_per_atom": 9.8, "centre_eV": -5.03, "lower_mark_eV": -5.3, "upper_mark_eV": -4.7}}, "states_at_the_fermi_level_per_eV_per_atom": 0.8, "mean_states_per_eV_per_atom_in_ranges_from_the_fermi_level": {"−1.5 to 0 eV": 0.58, "−0.3 to 0 eV": 0.84, "0 to 0.3 eV": 1.06, "0 to 1.5 eV": 1.31}, "shares_at_the_fermi_level_percent": {"La 5d": 54, "Ba 5d": 12, "La 4f": 6, "Ag 4d": 4, "the rest": 24}, "states_at_the_fermi_level_per_eV_per_atom_of_its_element": {"Ba 5d": 0.94, "La 5d": 1.08, "La 4f": 0.13, "Ag 4d": 0.062}}, "ground_state": {"method": "r²SCAN", "program": "our DFT code", "energy_above_hull_meV_per_atom": 20, "magnetic_order": "none"}, "notes_on_the_results": {"notes": ["Within 1.5 eV of the Fermi level the density of states, per eV and atom and averaged over about 0.1 eV, is highest (3.53) at the upper end of that range. Within 1.5 eV of the Fermi level it is lowest (0.13) at the lower end of that range."]}, "run_times": {"this_property": ["Our DFT code, r²SCAN single point with density of states, 2 runs (10 atoms, 243 k-points, 1,156-point k-mesh for the density of states): 25 to 27 s each on 16 vCPUs (AMD EPYC).", "Of these, the runs added for the analysis of the shells (methods run: r²SCAN) used 6.7 vCPU-minutes.", "Of these, the runs added for the analysis of the Fermi level (methods run: r²SCAN) used 7.2 vCPU-minutes.", "A calculation may also rest on runs that weren't added for it."]}}